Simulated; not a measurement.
{"formula": "Ca2N2S", "space_group": "C2/c", "property": "lattice thermal conductivity", "of": {"temperature_K": 600}, "method": {"name": "the phonons' Boltzmann equation with three-phonon, four-phonon and isotope scattering but none by spins, and wave-like tunnelling between branches, on forces from r²SCAN", "program": "The DFT code, phono3py 4.13 and FourPhonon 1.3, with our own scripts for the force constants", "known_error": "In our tests near 300 K, some in PBEsol, crystals that were too anharmonic for this method or had imaginary modes came out at 0.3 to 4 times the measured value."}, "notes": ["The crystal is taken as perfectly ordered, and any mixing of its elements on one kind of site, as in a solid solution, would usually lower the conductivity, and greatly if their masses differ widely.", "Wavevectors q are in the reciprocal axes of the conventional cell.", "The remaining notes are on the crystal's structure and ground state.", "r²SCAN can choose the wrong magnetic order, or give one to a crystal that really has none."], "caution": "Some of these results are doubtful; see the notes after them.", "values": {"conductivity_W_per_m_K": null}, "structure": {"cell": {"a": 13.228, "b": 3.955, "c": 6.819, "beta": 103.33}, "sites": [["Ca", "8f", 0.1297, 0.2848, 0.1379], ["N", "8f", 0.2276, 0.1404, 0.5407], ["S", "4e", 0, 0.7678, 0.25]], "relaxed_in": "r²SCAN", "starting_structure": "a calculated one from the Alexandria database"}, "ground_state": {"method": "r²SCAN", "program": "dft", "energy_above_hull_meV_per_atom": 39, "magnetic_order": "antiferromagnetic"}, "notes_on_the_results": {"notes": ["The conductivity isn't settled, since the calculation gives its phonons a mean width of 36.8% of their frequencies, counting none as over 100%, which is too wide for the method, whose limit is 8%. That width may be the method's error, since the crystal has stiff bonds, with phonons up to 1534 cm⁻¹, and where such bonds swing, as in a molecular ion, this method can overstate four-phonon scattering. Without four-phonon scattering, whose calculated rates are unsure once they are so high, the mean width would be 4.8%. The fitted force constants give no imaginary phonon.", "The solution itself came to 0.84 W/(m K), as a mean over directions. That and the figures below may be far off, and count as no values. In our tests, crystals that were too anharmonic mostly came out at 0.4 to 0.9 times their measured conductivities, but CuI at 4 times. The force constants were fitted to the forces in 70 randomly displaced supercells, without the long-range forces of Born charges, which couldn't be calculated.", "By direction, the solution came to 0.91 W/(m K) along a, 0.85 along b and 0.78 along c, and its principal values are 0.73, 0.85 and 0.92. The lowest lies 16° from the normal to a and b.", "The forces are those of the antiferromagnetic state that was calculated, at 0 K. Its spins then have less symmetry than the crystal, so the fit averages the force constants over their domains, and misses the harmonic forces by 2.6%. Heat that the spins carry is left out, and so is their scattering of phonons. That scattering would lower the lattice's part, above all where the spins are disordered. In our test at 300 K, MnF₂, MnO and MnTe, and NiO and Fe₂O₃ with a U, came out at 0.7 to 1.4 times their measured conductivities, but Cr₂O₃ at 3.4 times.", "The heat capacity is 2.23 MJ/(m³ K). In displacements as large as classical thermal motion's, the cubic forces are 27% of the harmonic ones. The strongest bonds set that figure, which says little of a loosely held atom. Over all the modes, most of which carry little heat, the phonons' widths are on average 36.8% of their frequencies, and would be 4.8% without four-phonon scattering. Four-phonon collisions make 61% of the scattering of those that carry the heat.", "Half of the heat is carried by phonons below 69 cm⁻¹, and nine tenths below 204, in a spectrum that reaches 1534 and whose widest gap runs from 419 to 1449. Half is carried by free paths of over 1.8 nm, in modes that hold 0.98% of the heat capacity. Half is carried by phonons that are faster than 3.4 km/s, and half by those that live longer than 0.46 ps. These medians follow whichever modes still carry the heat, so more scattering can raise them.", "By frequency, in steps of 50 cm⁻¹ from zero, the shares of the heat are 31, 39, 11, 9, 3 and 3%, with 4% above 300. By branch, counted from the lowest at each wavevector, the first 6 carry 18, 28, 25, 3, 2 and 2%, and the other 24 together 22%.", "These are the 8 modes with the largest shares of the heat on this mesh of 910 wavevectors, each with its number of equivalent wavevectors, its frequency, speed and lifetime, and their joint share: branch 3 at q = (1/5, 0, 0), ×2, 34 cm⁻¹, 6.7 km/s, 5.5 ps, 5.7%; branch 3 at q = (0, 1/13, 1/7), ×4, 59 cm⁻¹, 6.0 km/s, 1.00 ps, 1.9%; branch 3 at q = (0, 1/13, 0), ×2, 39 cm⁻¹, 5.8 km/s, 1.6 ps, 1.8%; branch 3 at q = (0, 0, 1/7), ×2, 42 cm⁻¹, 5.7 km/s, 1.4 ps, 1.6%; branch 2 at q = (1/5, 1/13, 0), ×4, 31 cm⁻¹, 4.1 km/s, 1.8 ps, 1.6%; branch 1 at q = (1/5, 1/13, 0), ×4, 26 cm⁻¹, 4.3 km/s, 1.7 ps, 1.6%; branch 3 at q = (1/5, 1/13, 0), ×4, 54 cm⁻¹, 6.3 km/s, 0.76 ps, 1.5%; branch 3 at q = (1/5, 0, −1/7), ×2, 47 cm⁻¹, 5.8 km/s, 1.4 ps, 1.5%. The modes nearest Γ also stand for the longer waves that the mesh misses, so their shares, and those of the lowest frequencies, depend on the mesh. The four-phonon rates are sampled at random, so the lifetime and share of a mode that is scattered mostly that way can be far off.", "It would be the same with one isotope of each element, and the same by relaxation times, which treat every collision as resisting the flow. Tunnelling between modes gives 62% of it, or 0.52 W/(m K), which is left out of the shares of the heat above. Our own correction for the longest sound waves, which phono3py's mesh samples poorly, gives 4% of the conductivity. In grains of 100 nm, whose walls scatter every phonon, it is 0.82 W/(m K), or 98% as much. That includes 0.52 W/(m K) of tunnelling, which was calculated again with the walls' scattering added to the modes' widths. Of the heat in those grains, tunnelling aside, half is carried below 71 cm⁻¹ and nine tenths below 208, and the lowest three branches carry 70%. With tunnelling, the conductivity within such a grain is 0.89 W/(m K) along a, 0.84 along b and 0.77 along c. Tunnelling isn't calculated again for the mean value with one isotope of each element, but is held at 0.52 W/(m K). No value is given without four-phonon scattering, since it came out over three times as high or unphysical, as can happen where a mode has almost no three-phonon decay on the mesh.", "By the fitted force constants, the lowest optical mode at Γ is 108 cm⁻¹, with 87% of its kinetic energy on Ca; and the lowest mode of the waves that double the cell, at the zone-boundary point q = (1, 0, 0), is 66 cm⁻¹, with 74% of its kinetic energy on Ca and 22% on S. A mode can be low because its atoms are heavy, so these shares needn't show which atom is held most loosely.", "At 600 K its phonons are strongly damped. Heat then also shifts their frequencies, which is left out, and can change the value by a third or more. The widths and the four-phonon share may be too high, and the conductivity too low, since the crystal has stiff bonds, with phonons up to 1534 cm⁻¹, and where such bonds swing, as in a molecular ion, this method can overstate four-phonon scattering.", "A separate calculation of its harmonic spectrum, by frozen waves, found no imaginary mode at its own wavevectors.", "The remaining notes are on the crystal's structure and ground state.", "In its magnetic order, a distortion shifts atoms by up to 0.03 Å, which is averaged out in the structure that is given.", "Where a spin is spread over several atoms, as here, the gap in r²SCAN was typically about half of HSE06's in our tests."]}, "run_times": {"this_property": ["Drawing of randomly displaced supercells: 1 s on 4 vCPUs (AMD EPYC).", "r²SCAN single point, 74 runs (spin-polarised): from 10 s (60 atoms, 4 k-points) to 1.7 min (100 atoms, 9 k-points) on 16 vCPUs, summing to 40 min.", "PBEsol single point (20 atoms, 36 k-points, spin-polarised): 32 s on 4 vCPUs (Intel Xeon).", "PBEsol relaxation, 3 runs (20 atoms, spin-polarised): from 27 s (72 k-points, 8 steps) to 56 s (280 k-points, 2 steps) on 16 vCPUs (Intel Xeon), summing to 1.9 min.", "PBEsol single point with band energies, 5 runs (20 atoms, 280 k-points, spin-polarised): from 79 s (bands at 75 k-points) to 3.5 min (bands at 204 k-points) on 16 vCPUs (Intel Xeon), summing to 11 min.", "phono3py and FourPhonon, phonon Boltzmann transport with three-phonon scattering and randomly sampled four-phonon processes, after a fit of force constants to given forces (10 atoms, 910 three-phonon q-points): 2.3 min on 16 vCPUs (AMD EPYC).", "Together these used 15 vCPU-hours."]}}